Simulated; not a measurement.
{"formula": "Cs3Tl2NpF9", "space_group": "P-3m1", "property": "relaxed structure and formation energy", "method": {"name": "r²SCAN+U (U = 1 eV on Np)", "program": "dft", "known_error": "On 18 oxides and halides of Np and Pu in our tests, each left out of the fit of its elements' energies, it missed measured formation enthalpies by 0.04 eV per atom on average, but, partly against estimated enthalpies, it put some halides 0.05 to 0.27 too low."}, "notes": ["A learned potential took the relaxation's first steps, and DFT finished it. No distortion of lower symmetry was looked for, except any that an order of spins or orbitals brings, so the crystal may be unstable against one.", "The values with spin–orbit coupling rest on a further run, with no atom moved and the spins started along c. All the others leave it out.", "The hull is built from a list of measured and predicted phases of these elements, in the same method. Most of those were relaxed by a learned potential and then loosely by DFT, which in a few left the potential's cell as it was.", "The energies of the metals with a U, and of O₂, F₂ and Cl₂, each have a shift that is fitted to measured formation enthalpies.", "In our tests on halides, partly against estimated enthalpies, the method favoured trivalent Np too much, by up to 0.25 eV per atom, which bears on the energy above the hull.", "A label such as Cs1 counts that element's sites, in the structure's order.", "The formation energy is relative to bcc Cs, hcp Tl, Np's fitted energy and F₂'s fitted energy.", "Our list of phases has no other structure of this formula, so none was compared.", "The moments on neptunium are the spins alone, without the orbital moment, which opposes the spin and is usually as large or larger. The real moments on neptunium, and their order, may be quite different, or they may vanish.", "Neptunium has no stable isotope, so this crystal is radioactive.", "The formation energy isn't corrected for spin–orbit coupling.", "In our tests on NpO₂ and PuO₂, the gap in r²SCAN+U was 0.9 to 1.4 eV too narrow (against the measured gaps in McCleskey et al., J. Appl. Phys. 113, 013515, 2013).", "r²SCAN+U can choose the wrong magnetic order, or give one to a crystal that really has none."], "caution": "Some of these results are doubtful; see the notes after them.", "values": {"formation_energy_eV_per_atom": -2.997, "energy_above_hull_meV_per_atom": 63, "band_gap_eV": 2.37, "gap_is_direct": false, "least_direct_gap_eV": 2.41, "density_g_per_cm3": 5.39, "volume_Å3_per_atom": 24.97, "magnetic_order": "ferromagnetic", "kind_of_order_is_decided_in_this_method": false, "net_moment_μB_per_formula_unit": 3.0, "band_gap_with_spin_orbit_eV": 2.49, "dimensions_of_bonding": 3, "is_polar": false, "nearest_neighbours_Å": {"Np–F": 2.16, "Tl–F": 2.54, "Cs–F": 3.03}, "neighbours": {"Cs1": "12 F (6 at 3.49 and 6 at 3.52 Å) [CsF₁₂ cuboctahedron]", "Cs2": "9 F (3 at 3.03 and 6 at 3.62 Å) [3 more F at 4.16 Å]", "Tl": "6 F (3 at 2.54 and 3 at 2.80 Å)", "Np": "6 F at 2.16 Å [NpF₆ octahedron, angles 87 to 93°]", "F1": "2 Tl at 2.54 Å (180° apart) and 4 Cs (2 at 3.03 and 2 at 3.52 Å)", "F2": "1 Np at 2.16 Å, 1 Tl at 2.80 Å and 3 Cs (1 at 3.49 and 2 at 3.62 Å)"}, "shortest_distances_of_other_pairs_Å": {"Cs–Tl": 3.77}, "lowest_mixture_of_other_formulas": [{"formula": "Cs3NpF7", "space_group": "Cm", "share_of_atoms": 0.733, "formation_energy_eV_per_atom": -3.484, "structure_is_from": "Alexandria"}, {"formula": "TlF", "space_group": "Pbcm", "share_of_atoms": 0.267, "formation_energy_eV_per_atom": -1.893, "structure_is_from": "the Materials Project"}], "energy_above_that_mixture_meV_per_atom": 63}, "structure": {"cell": {"a": 7.04, "c": 8.726}, "sites": [["Cs", "1a", 0, 0, 0], ["Cs", "2d", "1/3", "2/3", 0.2575], ["Tl", "2d", "1/3", "2/3", 0.8252], ["Np", "1b", 0, 0, 0.5], ["F", "3e", 0.5, 0, 0], ["F", "6i", 0.1406, 0.8594, 0.6514]], "relaxed_in": "r²SCAN+U (U = 1 eV on Np)", "before_relaxation": {"source": "a calculated one from the Alexandria database", "space_group": "P-3m1", "cell": {"a": 7.159, "c": 8.802}, "sites": [["Cs", "1a", 0, 0, 0], ["Cs", "2d", "1/3", "2/3", 0.2582], ["Tl", "2d", "1/3", "2/3", 0.8247], ["Np", "1b", 0, 0, 0.5], ["F", "3e", 0.5, 0, 0], ["F", "6i", 0.1392, 0.8608, 0.6489]]}}, "notes_on_the_results": {"notes": ["Another state ties with parallel spins, which are shown by convention.", "Through its 6 F, Tl shares corners with 3 Tl (Tl–F–Tl 180°) and 3 Np. Through its 6 F, Np shares corners with 6 Tl. That count leaves out Cs.", "The magnetic order is undecided, since the lowest states are too close to rank with confidence. The spins lie 7.0 Å or more apart and hardly couple, so they would be paramagnetic at all but the lowest temperatures.", "Occupations of the f shells' natural orbitals, out of 1 for each spin, with U = 1 eV on Np: Np, majority 1.00 × 3, 0.12 × 2, 0.11, 0.00 and minority 0.10 × 2, 0.09, 0.03 × 3, 0.00. These 5f orbitals are found without spin–orbit coupling, which would mix them, so the real states are combinations of them.", "The electrons with a U may settle in several states, and this is the lowest that a search found in this cell.", "The band gap runs from the top of the valence bands at Γ in the minority spin to the bottom of the conduction bands at L in the other. The least direct gap within one spin lies at Γ."]}, "run_times": {"relaxation_and_ground_state": ["The learned potential PET-OMat, first guess at the structure, which DFT may not use (15 atoms): 8 s on 4 vCPUs (Intel Xeon).", "r²SCAN+U single point, 12 runs: from 17 s (15 atoms, 18 k-points, light settings) to 2.6 min (15 atoms, 36 k-points, spin-polarised) on 4 vCPUs (Intel Xeon), summing to 11 min.", "r²SCAN+U single point, 5 runs (spin-polarised): from 18 s (30 atoms, 18 k-points, light settings) to 47 s (30 atoms, 72 k-points) on 16 vCPUs (Intel Xeon), summing to 2.4 min.", "r²SCAN+U search for the lowest filling of the orbitals, 2 runs (15 atoms, 9 k-points, spin-polarised, light settings): 12 s to 3.9 min each on 4 vCPUs (Intel Xeon).", "r²SCAN+U relaxation (15 atoms, 36 k-points, spin-polarised, 7 steps): 60 s on 16 vCPUs (Intel Xeon).", "r²SCAN+U single point with band energies, 2 runs (15 atoms, 144 k-points, spin-polarised): 19 s (bands at 11 k-points) and 21 s (bands at 24 k-points) on 16 vCPUs.", "r²SCAN+U single point with band energies (15 atoms, 18 k-points, bands at 9 k-points, spin-polarised): 45 s on 4 vCPUs (Intel Xeon).", "r²SCAN+U+SOC single point with band energies, 2 runs (15 atoms, 18 k-points): 58 s (bands at 9 k-points) and 4.5 min (with a search for the band edges over many further k-points) on 16 vCPUs (Intel Xeon).", "Together these used 3.6 vCPU-hours."]}}